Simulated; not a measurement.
{"subject": "a clean grain boundary", "material": "Os (hcp)", "boundary": "(11-21)[1-100] symmetric tilt boundary", "method": "Plane-wave PAW DFT in our DFT code, at 0 K, without vibrations or spin–orbit coupling. The cell is a periodic bicrystal of 40 atoms, with two equivalent boundaries about 13 Å apart. r²SCAN relaxed its atoms (to 0.01 eV/Å, from a shaken start in place of the program's test for saddles) and its third vector, with the other two held at r²SCAN's bulk lattice. The boundary's energy is the bicrystal's excess over the perfect crystal, on the same k-points in the plane. The work of separation is the energy to part one boundary into two faces in the same repeat, so it has no plastic work and no larger reconstruction. The faces are as the cut leaves them, and may keep part of the boundary. r²SCAN relaxed the faces on a coarser mesh, and their energy is on the bicrystal's. The values in PBEsol and RPBE are single points on r²SCAN's structures, scaled evenly to each method's own bulk volume. The bicrystal's mesh has 150 k-points, a Gaussian smearing of 0.15 eV is extrapolated to none, and the smooth cutoff's middle is 540 eV in r²SCAN, 450 eV in PBEsol and 450 eV in RPBE. The search for lower electronic states was on for these energies.", "search": "Potentials only proposed the structures. 1,686 trials, many with annealing, varied the grains' slide and the boundary's number of atoms, in repeats of up to 3 coincidence cells. Most ran on the learned potential NEP89, and the learned potential PET-MAD ranked the best. The first two searches, which were independent, ended on the same energy. r²SCAN relaxed 2 candidates, and this is the lowest that ended soundly, or the simplest within 0.003 J/m² plus 0.7% of it. The cut is the weakest that the potential found among 23 flat and wavy ones.", "lab_check": "This sort missed its lab check, of clean boundaries in metals. The median of three of our higher-energy boundaries stood for a polycrystal. The energies were measured hot, and ours are at 0 K. Works of separation are unchecked.", "our_tests": "These are of samples from all our crystals. Of 62 boundaries searched again, about three times as long and from other seeds, 4 fell by 3 to 5% in energy and no other by over 1%. In 30, grains 1.7 times as thick changed the energy by 1.3% on average (at most 6.5%), and the excess volume by 0.03 Å (10% of its mean). Relaxing 13 again, with no symmetry and the program's own tolerances and test for saddles, left 12 within 0.5%, while one grain of the other transformed. On six, VASP's r²SCAN was within 3% of our DFT code's in the work of separation, and in the energy within 4%, or 0.003 J/m² for a twin of 0.02.", "geometry": {"relation": "The upper grain is the lower one turned by 180° about the boundary's normal.", "disorientation_deg": 35, "lower_grain's_directions": {"x": "[1-100]", "y": "[11-2-6]"}, "r²SCAN_lattice_constants_A": [2.738, 2.738, 4.318], "in_series": ["symmetric tilt about [1-100], at 145° (the tilt angle, which is 0° on (0001))", "twins by 180° about the boundary's normal"]}, "boundary_energy_J_m2": {"r²SCAN": 1.308, "PBEsol": 1.322, "RPBE": 1.193}, "work_of_separation_J_m2": {"r²SCAN": 7.2, "PBEsol": 7.61, "RPBE": 6.25}, "agreement": "The methods agree on the sign of the boundary's energy, and span 10% of r²SCAN's value. The methods agree on the sign of the work of separation, and span 19% of r²SCAN's value.", "r²SCAN_plain_faces": {"about": "r²SCAN relaxed the perfect crystal's slab, 14 Å thick or more and in its smallest repeat, at the flat cut on this plane that the potential found weakest. Where the grains' planes differ, it's the mean of their two slabs. The work to those faces is the work of that cleaving less the boundary's energy.", "work_of_cleaving_the_perfect_crystal_J_m2": 8.53, "work_of_separation_to_those_faces_J_m2": 7.22}, "r²SCAN_form": {"about": "A bond joins atoms within 3.28 Å. An atom is disturbed if its nearest shells, of twelve or more atoms, lie, as a root mean square, over a tenth of the shortest bond from their places in either grain. A hole's radius is the distance from its middle to the nearest nucleus. Counts are for one boundary.", "excess_volume_A3_per_A2": 0.06, "repeat_in_coincidence_cells": 1, "repeat's_area_A2": 21.5, "the_boundary's_plane_is": "a glide plane", "disturbed_atoms_per_nm2": 18.6, "net_bonds_missing_per_nm2": 4.7, "bonds_cut_in_separation_per_nm2": 55.9, "shortest_distances_A": {"bicrystal": {"Os–Os": 2.58}, "bulk": {"Os–Os": 2.68}}, "roomiest_hole's_radius_A": {"bicrystal": 1.91, "bulk": 1.91}}, "r²SCAN_sites": {"about": "The 4 most disturbed of the boundary's unlike sites, and then the bulk's.", "columns": ["element", "height_over_the_boundary_A", "in_each_repeat", "bonds", "shortest_bond_A", "mean_bond_A", "voronoi_volume_A3", "bader_charge_e"], "rows": [["Os", 0.38, 2, 12, 2.58, 2.73, 14.3, -0.03], ["Os", 1.07, 2, 11, 2.58, 2.7, 14.2, 0.02], ["Os", 1.64, 2, 12, 2.6, 2.73, 14.2, -0.01], ["Os", 2.3, 2, 12, 2.64, 2.71, 14.0, 0.0], ["Os", "bulk", null, 12, 2.68, 2.71, 14.0, 0.0]]}, "r²SCAN_structure": {"about": "The relaxed bicrystal, in Cartesian Å. One boundary lies at z = 13.11, and the other at about 0.", "cell": [[4.742, 0.0, 0.0], [2.371, 4.529, 0.0], [0.0, 0.0, 26.214]], "atoms": ["Os 4.66 2.57 0.38", "Os 1.35 0.48 1.07", "Os 2.21 2.98 1.64", "Os 3.71 0.91 2.30", "Os 4.56 3.37 2.97", "Os 1.39 1.33 3.61", "Os 2.17 3.81 4.27", "Os 3.75 1.75 4.93", "Os 4.55 4.22 5.58", "Os 1.38 2.16 6.23", "Os 4.55 0.10 6.87", "Os 3.75 2.57 7.52", "Os 2.18 0.51 8.18", "Os 6.13 2.99 8.84", "Os 4.54 0.94 9.49", "Os 3.74 3.42 10.14", "Os 2.22 1.35 10.81", "Os 6.09 3.81 11.46", "Os 4.58 1.78 12.04", "Os 3.64 4.22 12.73", "Os 2.46 1.96 13.49", "Os 5.76 4.05 14.17", "Os 4.90 1.55 14.75", "Os 3.40 3.62 15.41", "Os 2.56 1.16 16.08", "Os 5.73 3.20 16.72", "Os 4.94 0.72 17.37", "Os 3.36 2.78 18.03", "Os 2.57 0.31 18.69", "Os 5.73 2.37 19.34", "Os 2.57 4.43 19.98", "Os 3.36 1.96 20.63", "Os 4.94 4.02 21.29", "Os 0.99 1.54 21.95", "Os 2.57 3.59 22.60", "Os 3.37 1.11 23.24", "Os 4.90 3.18 23.91", "Os 1.03 0.72 24.57", "Os 2.54 2.75 25.15", "Os 3.47 0.31 25.83"]}, "run_times": ["search for the boundary's low forms, on the learned potential NEP89 (in LAMMPS) and the learned potential PET-MAD, 2 runs: 286 to 400 s each on 16 vCPUs (AMD EPYC, Intel Xeon).", "r²SCAN relaxation of the bulk, in our DFT code (2 atoms): 34 s on 16 vCPUs (AMD EPYC).", "r²SCAN relaxation of one form of the boundary, with single points of it and of the perfect crystal, in our DFT code, 2 runs (40 atoms): 152 to 1,524 s each on 16 vCPUs (AMD EPYC, Intel Xeon).", "r²SCAN single points of the bicrystal and the perfect crystal, in our DFT code (40 atoms): 1,543 s on 16 vCPUs (Intel Xeon 6975P-C).", "search for the weakest cut, on the learned potential PET-MAD (40 atoms): 38 s on 16 vCPUs (Intel Xeon).", "r²SCAN relaxation and single point of the cleaved cell, in our DFT code (40 atoms): 2,193 s on 16 vCPUs (Intel Xeon).", "PBEsol relaxation of the bulk, in our DFT code (2 atoms): 21 s on 16 vCPUs (AMD EPYC).", "PBEsol single points of the bicrystal and the perfect crystal, in our DFT code (20 atoms): 273 s on 16 vCPUs (Intel Xeon).", "PBEsol single point of the cleaved cell, in our DFT code (40 atoms): 1,876 s on 16 vCPUs (Intel Xeon).", "RPBE relaxation of the bulk, in our DFT code (2 atoms): 18 s on 16 vCPUs (AMD EPYC).", "RPBE single points of the bicrystal and the perfect crystal, in our DFT code (40 atoms): 571 s on 16 vCPUs (Intel Xeon).", "RPBE single point of the cleaved cell, in our DFT code (40 atoms): 222 s on 16 vCPUs (AMD EPYC).", "search for the perfect crystal's weakest flat cut, on the learned potential PET-MAD (22 atoms): 22 s on 8 vCPUs (AMD EPYC).", "r²SCAN relaxation and single point of the cleaved cell, in our DFT code (22 atoms): 854 s on 8 vCPUs (Intel Xeon)."]}